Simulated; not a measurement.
{"formula": "Y2Cu7In3", "space_group": "P2/m", "property": "relaxed structure and formation energy", "method": {"name": "r²SCAN", "program": "dft", "known_error": "On alloys and other crystals with few anions or none in our tests, it missed measured formation enthalpies by 0.05 eV per atom and volumes by 1.5% on average. Its competing phases and elements may have used any of our builds. Put on one zero, their energies agreed within 0.13 meV per atom in nine of ten, but about one magnetic run in fifty ended in another state."}, "notes": ["The hull is built from a list of measured and predicted phases of these elements, in the same method. Most of those were relaxed by a learned potential and then loosely by DFT, which in a few left the potential's cell as it was.", "In our tests the cohesive energies of 22 transition metals missed by 0.4 eV per atom on average, and a compound carries its elements' errors in proportion.", "The states at the Fermi level are averaged over about 0.1 eV.", "A label such as Cu1 counts that element's sites, in the structure's order.", "The formation energy is relative to hcp Y (ferromagnetic in r²SCAN, unlike the real metal; the moments lower that metal by about 40 meV per Y atom), fcc Cu and tetragonal In.", "Our list of phases has no other structure of this formula, so none was compared."], "structure": {"cell": {"a": 5.175, "b": 4.228, "c": 9.449, "beta": 92.47}, "sites": [["Y", "2m", 0.2634, 0, 0.2437], ["Cu", "1b", 0, 0.5, 0], ["Cu", "1e", 0.5, 0.5, 0], ["Cu", "1f", 0, 0.5, 0.5], ["Cu", "2m", 0.2146, 0, 0.5752], ["Cu", "2m", 0.249, 0, 0.9387], ["In", "1h", 0.5, 0.5, 0.5], ["In", "2n", 0.2231, 0.5, 0.76]], "relaxed_in": "r²SCAN", "before_relaxation": {"source": "a guess, made by putting other elements into a structure that a learned potential had relaxed, and scaling its cell", "space_group": "P2/m", "cell": {"a": 5.278, "b": 4.203, "c": 9.109, "beta": 90.84}, "sites": [["Y", "2m", 0.2559, 0, 0.251], ["Cu", "1b", 0, 0.5, 0], ["Cu", "1e", 0.5, 0.5, 0], ["Cu", "1f", 0, 0.5, 0.5], ["Cu", "2m", 0.2395, 0, 0.5827], ["Cu", "2m", 0.2501, 0, 0.9202], ["In", "1h", 0.5, 0.5, 0.5], ["In", "2n", 0.2371, 0.5, 0.7575]]}}, "values": {"formation_energy_eV_per_atom": -0.248, "energy_above_hull_meV_per_atom": 68, "cohesive_energy_eV_per_atom": 3.81, "band_gap_eV": 0.0, "states_at_fermi_level_per_eV_per_atom": 0.43, "unenhanced_sommerfeld_coefficient_mJ_per_K2_per_mol_of_atoms": 1.01, "density_g_per_cm3": 7.78, "volume_Å3_per_atom": 17.21, "magnetic_order": "none", "dimensions_of_bonding": 3, "is_polar": false, "nearest_neighbours_Å": {"Cu–Cu": 2.48, "Cu–In": 2.59, "Y–Cu": 2.88}, "neighbours": {"Y": "12 Cu at 2.88 to 3.53 Å and 6 In (2 at 3.29 and 4 at 3.40 Å)", "Cu1 and Cu2": "6 Cu at 2.54 to 2.59 Å, 2 In at 2.59 to 2.63 Å and 4 Y at 3.37 to 3.39 Å [icosahedron]", "Cu3": "4 Cu at 2.48 Å, 4 In (2 at 2.59 and 2 at 2.67 Å) and 4 Y at 3.53 Å [icosahedron]", "Cu4": "3 Cu (2 at 2.48 and 1 at 2.58 Å), 4 In (2 at 2.69 and 2 at 2.74 Å) and 3 Y (1 at 3.07, 1 at 3.14 and 1 at 3.15 Å)", "Cu5": "6 Cu at 2.54 to 2.87 Å, 2 In at 2.71 Å and 3 Y (1 at 2.88, 1 at 3.10 and 1 at 3.12 Å)", "In1": "6 Cu (2 at 2.59 and 4 at 2.69 Å), 2 In at 2.90 Å and 4 Y at 3.40 Å [distorted icosahedron]", "In2": "7 Cu at 2.59 to 2.74 Å, 1 In at 2.90 Å and 4 Y (2 at 3.29 and 2 at 3.40 Å) [distorted icosahedron]"}, "lowest_mixture_of_other_formulas": [{"formula": "YCu4In", "space_group": "F-43m", "share_of_atoms": 0.75, "formation_energy_eV_per_atom": -0.304, "structure_is_from": "the Materials Project"}, {"formula": "YIn3", "space_group": "Pm-3m", "share_of_atoms": 0.167, "formation_energy_eV_per_atom": -0.528, "structure_is_from": "the Materials Project"}, {"formula": "Cu", "share_of_atoms": 0.083}], "energy_above_that_mixture_meV_per_atom": 68}, "notes_on_the_results": {"notes": ["DFT reaches this structure both by itself and after a learned potential has taken the relaxation's first steps. No distortion of lower symmetry was looked for, except any that an order of spins or orbitals brings, so the crystal may be unstable against one.", "No lower state came from starting with parallel or opposed spins."]}, "run_times": {"relaxation_and_ground_state": ["The learned potential PET-MAD, first guess at the structure, which DFT may not use (12 atoms): 12 s on 4 vCPUs (AMD EPYC).", "r²SCAN single point, 5 runs (12 atoms): from 15 s (48 k-points, spin-polarised) to 35 s (168 k-points, light settings) on 4 vCPUs, summing to 2.2 min.", "r²SCAN single point, 9 runs: from 8 s (12 atoms, 168 k-points, spin-polarised, light settings) to 33 s (24 atoms, 84 k-points, spin-polarised, light settings) on 16 vCPUs, summing to 3.3 min.", "r²SCAN relaxation, 3 runs (12 atoms): from 15 s (180 k-points, 5 steps) to 17 s (80 k-points, 5 steps) on 16 vCPUs (AMD EPYC), summing to 47 s.", "r²SCAN single point with band energies (12 atoms, 216 k-points, bands at 312 k-points): 21 s on 16 vCPUs (AMD EPYC).", "Together these used 81 vCPU-minutes."]}}